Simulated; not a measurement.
{"material": "amorphous SiO₂/largely crystalline HfO₂ with an oxide layer of 75% P and 25% Po", "family": "dipole layers between amorphous silica and largely crystalline hafnia", "design": {"dopant": "P", "codopant": "Po", "share": 25}, "added_cations_1e14_per_cm2": {"P": 5.44, "Po": 1.81}, "method": "Learned potentials made this structure. NEP89 quenched the two films, and PET-MAD relaxed them, and then, with every mass set to 25 u, melted the middle of the stack at 5000 K, held it at 3200 K for 4.5 ps, cooled it to 1400 K in 9 ps and then to 100 K, and relaxed it. r²SCAN at 500 eV (PAW, Γ point, dipole correction) then relaxed it for up to 12 steps, towards 0.12 eV/Å. Atoms tagged 0 stayed where the potentials put them, and those tagged 2 moved as one body. The undoped stacks' and crystalline oxides' values were calculated beforehand in the DFT code, with the same PAW files. A threshold shift is the vacuum step of a blank, which is the same stack with a layer of HfO₂, less this stack's. In trials with P alone, no chain of bonds joined the silica to the hafnia in 3 of 16 cells. The shift of such a cell is that of two separate faces with the oxide between them, and not of a bonded gate stack.", "check_against_measurements": "This method missed its check: for six elements, differences between mean shifts were 0.32 V off, where 0.25 was allowed and predicting no change gives 0.44. That supports a large change's direction, and not its size. The other quantities are unchecked. No measured shift was compared for P. No measured shift was compared for Po.", "limits": "There is no silicon channel, gate metal or fixed charge, and the layer was put at the interface by hand. The potentials have no explicit long-range electrostatics. PET-MAD's energies favour large dipoles more than r²SCAN's do, so it probably exaggerates differences between layers. The slab's free faces can set its gap. The melt's height is fixed by an assumed volume for each oxide, which the added thickness mostly repeats.", "note": "This is one small glass. Its step scatters from glass to glass by 0.6 to 1.2 V, depending on the layer, so only the mean of many is a prediction. A state's shares are as the DFT code divides it among the atoms, and another division would give other shares.", "zero_of_the_shifts": "The blank only adds HfO₂ to HfO₂, which should shift nothing, yet its vacuum step lies 0.26 ± 0.05 V from that of the stack with no layer, for an unknown cause. So the zero of these shifts is unsure by about that much, and those from the blank were mostly more negative than the measured ones.", "threshold_shift_of_all_cells_V": {"mean": -1.216, "standard_error": 0.086, "cells": 121, "mean_from_the_stack_with_no_layer": -0.967}, "r2SCAN": {"vacuum_step_hafnia_less_silica_eV": 0.059, "slab_gap_eV": 2.886, "highest_filled_state_shares": {"O": 0.94, "Si": 0.0, "Hf": 0.06, "P": 0.0, "Po": 0.0}, "lowest_empty_state_shares": {"O": 0.47, "Si": 0.01, "Hf": 0.01, "P": 0.02, "Po": 0.49}, "threshold_shift_V": -1.761, "largest_force_left_eV_per_angstrom": 1.235, "dopants": {"P": {"effective_coordination_number": 3.92, "oxygen_bond_angstrom": 1.54, "share_of_its_oxygens_on_Si": 0.09, "share_of_its_oxygens_on_Hf": 0.78}, "Po": {"effective_coordination_number": 2.93, "oxygen_bond_angstrom": 2.035, "share_of_its_oxygens_on_Si": 0.33, "share_of_its_oxygens_on_Hf": 0.33}}, "Si_O_Si_bridges": 46, "oxygens_on_one_Si": 4, "O_O_bonds": 0}, "structure_from_the_learned_potentials": {"cell_angstrom": [10.5, 10.5, 30.0], "elements": "O O O O O Si Si Si Si O Si Si O O O O O O O O Si Si O O Si Si O O O O Si O O Si Si O O Si O O Si Si Si Si O Si O O O O O O Si Si O O O Si O O O O O Si O O O O O Si O O Hf O Hf Hf Hf Hf O O O O O O O O O O O Hf O O O O O O O O O O O O O O Hf Hf Hf O O O O O Hf Hf Hf O O O O O Hf Hf Hf Hf Hf Hf O Hf O Hf Hf O O O O O Hf Hf O O Hf O O O O O O O O O O P O Po P O O P P O O O O O P O Po P O O O", "tags": "011010011110010011100101011000111100001111111011100001110000000000111001221111211121211221222121121212211212212121211212122122221122111121222112111111111111111111111111111", "positions_angstrom": [[1.5, 6.109, 8.557], [10.146, 2.225, 11.767], [0.196, 10.132, 11.767], [9.453, 1.032, 5.23], [10.129, 7.621, 12.113], [4.208, 8.184, 6.235], [9.647, 2.476, 6.025], [9.174, 6.48, 11.478], [0.704, 8.598, 11.394], [3.651, 9.39, 10.315], [7.554, 3.743, 9.414], [3.072, 6.487, 8.424], [7.533, 4.379, 7.927], [9.604, 5.001, 12.047], [8.498, 3.562, 5.612], [2.8, 2.696, 7.549], [2.314, 1.662, 9.885], [1.257, 3.911, 10.815], [4.94, 7.716, 11.91], [9.347, 2.106, 7.588], [7.524, 4.675, 6.34], [10.161, 3.761, 11.134], [7.769, 8.031, 7.669], [3.96, 3.531, 10.766], [6.704, 9.218, 7.699], [0.2, 7.038, 8.914], [7.624, 6.916, 11.79], [3.265, 4.152, 5.465], [8.193, 6.123, 5.956], [9.105, 8.671, 5.429], [2.497, 2.839, 11.02], [6.241, 2.713, 12.047], [9.472, 0.551, 9.672], [6.805, 1.484, 11.169], [9.963, 10.041, 5.742], [0.976, 9.902, 5.222], [5.645, 8.907, 6.514], [2.952, 1.328, 8.414], [5.642, 0.398, 11.007], [2.527, 2.253, 12.544], [6.409, 7.606, 12.629], [3.585, 7.946, 11.039], [9.616, 0.752, 11.25], [5.396, 3.94, 11.416], [9.521, 6.423, 9.869], [2.338, 2.895, 5.993], [8.096, 0.737, 11.812], [3.556, 6.74, 9.962], [6.423, 4.572, 10.298], [3.351, 7.867, 7.588], [0.69, 3.065, 5.861], [9.98, 10.101, 7.364], [4.397, 5.188, 6.103], [4.928, 10.182, 9.768], [5.937, 9.111, 9.115], [3.787, 5.921, 14.498], [5.934, 4.643, 5.9], [2.359, 10.478, 5.837], [3.961, 5.355, 7.672], [3.424, 9.337, 5.415], [2.252, 0.192, 7.469], [2.692, 1.472, 5.243], [4.458, 0.77, 8.678], [8.807, 7.499, 6.562], [10.143, 7.243, 7.425], [4.354, 6.725, 5.488], [0.679, 8.356, 9.768], [9.108, 3.76, 9.907], [7.14, 2.168, 9.691], [9.003, 0.622, 8.145], [7.481, 0.161, 7.716], [0.442, 3.985, 18.481], [4.001, 4.973, 24.349], [5.151, 3.222, 24.774], [8.021, 6.164, 16.948], [7.647, 1.419, 20.566], [0.102, 4.46, 16.375], [5.105, 5.515, 18.445], [10.4, 3.232, 24.778], [1.284, 10.157, 20.926], [2.328, 5.528, 19.013], [0.8, 3.554, 14.65], [2.708, 3.229, 24.725], [8.949, 2.642, 19.38], [5.471, 4.973, 22.96], [9.07, 10.468, 20.322], [3.498, 1.608, 18.697], [5.47, 8.475, 22.957], [10.397, 10.23, 24.773], [2.932, 4.81, 20.713], [7.955, 10.229, 24.723], [7.997, 8.479, 22.766], [5.472, 1.476, 22.955], [7.029, 8.867, 18.626], [2.706, 10.226, 24.72], [9.586, 8.102, 19.595], [8.819, 4.912, 15.706], [2.75, 1.481, 22.765], [1.651, 5.866, 15.872], [2.748, 8.48, 22.761], [1.67, 3.207, 21.141], [5.148, 10.225, 24.77], [5.145, 6.723, 24.772], [6.132, 6.679, 13.971], [4.918, 8.571, 17.559], [1.336, 10.231, 23.247], [2.869, 8.584, 20.575], [7.999, 4.977, 22.768], [10.396, 6.728, 24.774], [7.092, 6.832, 21.077], [7.954, 6.732, 24.723], [7.031, 3.271, 21.162], [6.589, 3.225, 23.248], [7.935, 8.665, 20.606], [1.339, 3.232, 23.249], [3.83, 5.178, 16.877], [2.316, 1.614, 15.953], [8.001, 1.481, 22.767], [9.943, 6.15, 17.588], [7.958, 3.229, 24.725], [0.53, 6.427, 19.303], [3.998, 8.474, 24.346], [9.249, 8.478, 24.351], [7.87, 5.037, 20.577], [6.585, 6.725, 23.249], [9.252, 4.978, 24.352], [2.704, 6.73, 24.716], [4.004, 1.475, 24.349], [4.29, 7.854, 19.215], [2.488, 1.383, 20.526], [6.587, 10.226, 23.248], [0.22, 8.48, 22.961], [3.762, 10.302, 20.658], [5.034, 4.946, 12.645], [1.776, 6.677, 21.173], [3.827, 10.198, 16.783], [9.252, 1.48, 24.352], [0.118, 9.845, 19.058], [0.222, 1.484, 22.961], [2.75, 4.975, 22.763], [1.334, 6.729, 23.245], [8.935, 10.245, 17.642], [1.516, 8.326, 19.092], [0.22, 4.979, 22.959], [2.196, 8.139, 11.894], [6.528, 9.855, 16.533], [4.181, 2.839, 20.584], [6.725, 10.188, 21.187], [0.65, 1.492, 19.102], [7.223, 5.288, 18.623], [1.311, 10.154, 17.228], [2.399, 0.038, 16.257], [6.0, 1.451, 19.338], [5.199, 9.858, 14.49], [7.797, 9.318, 17.307], [5.958, 6.916, 17.107], [6.738, 9.067, 13.224], [10.232, 2.619, 18.512], [5.254, 5.379, 14.142], [5.247, 1.136, 13.923], [9.716, 5.472, 20.445], [3.464, 7.61, 16.353], [4.764, 5.442, 20.353], [8.327, 8.121, 16.51], [4.758, 2.339, 19.201], [2.29, 9.988, 14.821], [1.265, 1.719, 14.114], [3.13, 6.157, 15.977], [5.851, 4.447, 15.082], [5.133, 3.516, 18.32], [9.958, 2.478, 17.001]]}, "structure_after_r2SCAN": {"cell_angstrom": [10.5, 10.5, 30.0], "elements": "O O O O O Si Si Si Si O Si Si O O O O O O O O Si Si O O Si Si O O O O Si O O Si Si O O Si O O Si Si Si Si O Si O O O O O O Si Si O O O Si O O O O O Si O O O O O Si O O Hf O Hf Hf Hf Hf O O O O O O O O O O O Hf O O O O O O O O O O O O O O Hf Hf Hf O O O O O Hf Hf Hf O O O O O Hf Hf Hf Hf Hf Hf O Hf O Hf Hf O O O O O Hf Hf O O Hf O O O O O O O O O O P O Po P O O P P O O O O O P O Po P O O O", "tags": "011010011110010011100101011000111100001111111011100001110000000000111001221111211121211221222121121212211212212121211212122122221122111121222112111111111111111111111111111", "positions_angstrom": [[1.5, 6.109, 8.557], [10.084, 2.163, 11.795], [0.191, 10.083, 11.754], [9.453, 1.032, 5.23], [10.123, 7.574, 12.098], [4.208, 8.184, 6.235], [9.647, 2.476, 6.025], [9.179, 6.428, 11.462], [0.708, 8.551, 11.4], [3.617, 9.37, 10.273], [7.567, 3.696, 9.393], [3.072, 6.487, 8.424], [7.533, 4.379, 7.927], [9.595, 4.96, 12.05], [8.498, 3.562, 5.612], [2.8, 2.696, 7.549], [2.307, 1.637, 9.864], [1.252, 3.81, 10.902], [4.983, 7.763, 11.839], [9.347, 2.106, 7.588], [7.524, 4.675, 6.34], [10.149, 3.698, 11.176], [7.769, 8.031, 7.669], [3.931, 3.482, 10.904], [6.704, 9.218, 7.699], [0.196, 7.024, 8.914], [7.619, 6.841, 11.721], [3.265, 4.152, 5.465], [8.193, 6.123, 5.956], [9.105, 8.671, 5.429], [2.481, 2.718, 11.092], [6.26, 2.638, 11.988], [9.527, 0.546, 9.645], [6.826, 1.426, 11.109], [9.963, 10.041, 5.742], [0.976, 9.902, 5.222], [5.645, 8.907, 6.514], [2.952, 1.328, 8.414], [5.607, 0.373, 11.02], [2.473, 1.896, 12.488], [6.458, 7.652, 12.536], [3.588, 7.935, 11.025], [9.619, 0.696, 11.229], [5.424, 3.877, 11.394], [9.536, 6.37, 9.856], [2.338, 2.895, 5.993], [8.084, 0.623, 11.716], [3.576, 6.724, 9.951], [6.395, 4.496, 10.232], [3.351, 7.867, 7.588], [0.69, 3.065, 5.861], [9.98, 10.101, 7.364], [4.397, 5.188, 6.103], [4.902, 10.163, 9.761], [5.94, 9.116, 9.115], [3.839, 5.754, 14.268], [5.934, 4.643, 5.9], [2.359, 10.478, 5.837], [3.961, 5.355, 7.672], [3.424, 9.337, 5.415], [2.252, 0.192, 7.469], [2.692, 1.472, 5.243], [4.458, 0.77, 8.678], [8.807, 7.499, 6.562], [10.143, 7.243, 7.425], [4.354, 6.725, 5.488], [0.659, 8.339, 9.769], [9.104, 3.713, 9.926], [7.159, 2.107, 9.632], [9.003, 0.622, 8.145], [7.481, 0.161, 7.716], [-0.027, 3.476, 17.944], [3.925, 4.558, 23.848], [5.075, 2.807, 24.273], [7.896, 5.673, 16.375], [7.546, 0.979, 19.99], [0.133, 4.221, 15.992], [5.133, 5.021, 17.904], [10.324, 2.817, 24.277], [1.201, 9.768, 20.447], [1.931, 4.926, 18.502], [1.045, 3.437, 14.336], [2.632, 2.815, 24.223], [8.646, 1.824, 18.394], [5.395, 4.558, 22.459], [9.006, 10.037, 19.88], [3.363, 1.205, 18.195], [5.394, 8.06, 22.456], [10.321, 9.816, 24.272], [2.757, 4.407, 20.18], [7.879, 9.814, 24.222], [7.921, 8.064, 22.265], [5.396, 1.062, 22.454], [7.045, 8.511, 18.14], [2.63, 9.812, 24.219], [9.489, 7.72, 19.127], [8.89, 4.469, 15.196], [2.674, 1.067, 22.264], [1.55, 5.781, 15.429], [2.672, 8.066, 22.26], [1.567, 2.787, 20.638], [5.072, 9.811, 24.269], [5.069, 6.309, 24.271], [6.12, 6.809, 13.92], [4.912, 8.277, 17.224], [1.26, 9.817, 22.746], [2.786, 8.21, 20.123], [7.923, 4.563, 22.267], [10.32, 6.313, 24.273], [6.946, 6.436, 20.562], [7.878, 6.317, 24.222], [7.017, 2.838, 20.601], [6.513, 2.811, 22.747], [7.865, 8.264, 20.163], [1.263, 2.817, 22.748], [3.613, 4.939, 16.553], [2.463, 1.339, 15.628], [7.924, 1.066, 22.266], [9.797, 5.807, 17.131], [7.882, 2.814, 24.224], [0.357, 6.09, 18.882], [3.922, 8.06, 23.845], [9.173, 8.063, 23.85], [7.752, 4.663, 20.114], [6.509, 6.31, 22.748], [9.176, 4.563, 23.851], [2.628, 6.316, 24.215], [3.928, 1.06, 23.848], [4.231, 7.57, 18.838], [2.399, 0.985, 20.04], [6.511, 9.812, 22.747], [0.144, 8.066, 22.46], [3.672, 9.931, 20.19], [5.324, 4.917, 12.626], [1.703, 6.261, 20.656], [3.988, 9.929, 16.251], [9.176, 1.066, 23.851], [0.078, 9.437, 18.62], [0.146, 1.069, 22.46], [2.674, 4.56, 22.262], [1.258, 6.314, 22.744], [9.028, 9.721, 17.089], [1.429, 7.9, 18.644], [0.144, 4.565, 22.458], [2.198, 8.078, 11.869], [6.574, 9.502, 16.09], [4.105, 2.452, 20.049], [6.631, 9.77, 20.664], [0.513, 1.064, 18.573], [7.212, 4.811, 18.093], [1.524, 9.806, 16.927], [2.498, -0.267, 15.869], [5.849, 0.983, 18.807], [5.656, 10.267, 14.265], [7.83, 8.86, 16.817], [5.874, 6.607, 16.762], [6.95, 9.075, 13.066], [10.05, 2.01, 17.78], [5.372, 5.447, 14.08], [6.633, 1.384, 14.295], [9.586, 5.072, 20.005], [3.391, 7.415, 16.064], [4.587, 5.038, 19.726], [8.221, 7.649, 15.986], [4.64, 1.91, 18.675], [2.182, 9.757, 14.453], [1.132, 1.498, 14.068], [3.013, 5.999, 15.674], [6.104, 4.664, 15.105], [5.036, 3.036, 17.726], [10.156, 1.881, 16.231]]}, "run_times": ["melt and quench of 2 cells with the learned potential PET-MAD, 64 runs (171 atoms): 2,550 to 6,141 s each on 4 vCPUs (AMD EPYC, Intel Xeon).", "r²SCAN relaxation, 126 runs (171 atoms): 370 to 3,231 s each on 16 vCPUs (AMD EPYC, Intel Xeon).", "HSE06 single point, 4 runs (171 atoms): 713 to 1,000 s each on 16 vCPUs (AMD EPYC)."]}